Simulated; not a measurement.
{"formula": "Na2Pb3HfS6", "space_group": "C2/m", "property": "Bader charges", "method": {"name": "r²SCAN, with Bader's analysis of the density", "program": "our DFT code", "known_error": "In our tests on over 100 crystals, our DFT code's and VASP's mean charges of an element differed by 0.01 e in the median, and by about 0.3 e at most, in perchlorates, where our DFT code's match a calculation with all the electrons."}, "notes": ["A Bader charge is not an oxidation state: in a salt it's usually smaller, and in an alloy it also counts how the atoms share the space.", "Our own script averages the atoms' charges, and gives any maximum of the density on a bond between two like atoms of a non-metal or metalloid to those atoms.", "The values leave out spin–orbit coupling.", "The remaining notes are on the crystal's structure and ground state.", "Without spin–orbit coupling, the gap in r²SCAN of a compound of Pb, Bi or Po can be far wider than the real one, as it is in PbTe and Bi₂Te₃.", "With spin–orbit coupling a gap in r²SCAN is usually too narrow, so it needn't be nearer the real one than the gap without."], "structure": {"cell": {"a": 7.09, "b": 12.23, "c": 6.997, "beta": 108.92}, "sites": [["Na", "4g", 0, 0.1683, 0], ["Pb", "2c", 0, 0, 0.5], ["Pb", "4h", 0, 0.3348, 0.5], ["Hf", "2b", 0, 0.5, 0], ["S", "4i", 0.2789, 0, 0.2377], ["S", "8j", 0.2239, 0.3518, 0.2185]], "relaxed_in": "r²SCAN", "starting_structure": "a calculated one from the Alexandria database"}, "values": {"mean_charges_e": {"Na": 0.86, "Pb": 1.07, "Hf": 2.26, "S": -1.2}, "mean_basin_volumes_Å3": {"Na": 9.3, "Pb": 24.7, "Hf": 12.7, "S": 30.2}}, "ground_state": {"method": "r²SCAN", "program": "our DFT code", "energy_above_hull_meV_per_atom": 34, "magnetic_order": "none"}, "run_times": {"this_property": ["Our DFT code, r²SCAN single point with Bader charges (12 atoms, 135 k-points): 40 s on 4 vCPUs (Intel Xeon)."]}}